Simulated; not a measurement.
{"formula": "Ba2CeBe2P4", "space_group": "C2/m", "property": "band gap", "method": {"name": "HSE06, without phonons or spin–orbit coupling, but for the values that name the coupling", "program": "dft", "known_error": "In our three tests on gaps that end in an empty f level, HSE06 without spin–orbit coupling lay 0 to 1.1 eV above the measured optical gap."}, "notes": ["HSE06's band edges were sought on its k-mesh, at points where the ground state's bands lie at or near their edges, and where its own levels pointed to a narrower gap. So a place that symmetry doesn't fix is usually taken from those bands, and is only rough.", "Coordinates of k are in the reciprocal axes of the conventional cell.", "The remaining notes are on the crystal's structure and ground state.", "r²SCAN leaves the 4f electron of trivalent Ce at the Fermi level, which can make an insulator a metal. A partly filled 4f shell has several states in r²SCAN, and a calculation can end in one that is up to 0.1 eV per atom above the lowest."], "caution": "The crystal's structure or ground state is in some doubt; see the notes after the results.", "values": {"band_gap_eV": 1.0, "gap_type": "indirect", "valence_top_at": "near k = (0, 0.22, 0)", "conduction_bottom_at": "zone-boundary point k = (1, 0, 0)", "least_direct_gap_eV": 1.34, "least_direct_gap_at": "zone-boundary point k = (1, 0, 0)", "band_gap_with_spin_orbit_eV": 0.96}, "structure": {"cell": {"a": 14.923, "b": 4.001, "c": 7.459, "beta": 110.96}, "sites": [["Ba", "4i", 0.1367, 0, 0.5746], ["Ce", "2a", 0, 0, 0], ["Be", "4i", 0.3244, 0, 0.0224], ["P", "4i", 0.205, 0, 0.1506], ["P", "4i", 0.4734, 0, 0.238]], "relaxed_in": "r²SCAN", "starting_structure": "a calculated one from the Alexandria database"}, "ground_state": {"method": "r²SCAN", "program": "dft", "energy_above_hull_meV_per_atom": 44, "band_gap_eV": 0.79, "magnetic_order": "none"}, "notes_on_the_results": {"notes": ["The gap with spin–orbit coupling is HSE06's, less the 0.04 eV that the coupling takes from the gap in r²SCAN on this structure.", "The remaining notes are on the crystal's structure and ground state.", "Its Ce comes out tetravalent, with no moment, which is doubtful in a compound without N, O, F or Cl: in our tests Ce was trivalent in all 30 such compounds that had a gap and a measured structure, though most of their formulas ask for that. So the real crystal, if it exists, may have moments on Ce, and then a narrower gap or none, whatever the method's usual error."]}, "run_times": {"this_property": ["HSE06 single point with band energies (9 atoms, 80 k-points, bands at 6 k-points): 3.3 min on 16 vCPUs (Intel Xeon).", "r²SCAN+SOC single point with band energies (9 atoms, 80 k-points, with a search for the band edges over many further k-points): 8 s on 16 vCPUs (AMD EPYC).", "Together these used 54 vCPU-minutes.", "Of these, the runs added for a study of the band edges with spin–orbit coupling (methods run: r²SCAN+SOC) used 2.1 vCPU-minutes.", "A calculation may also rest on runs that weren't added for it."]}}